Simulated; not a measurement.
{"formula": "NH4Gd(C2O4)2·H2O", "space_group": "P2/c", "property": "relaxed structure and formation energy", "method": {"name": "r²SCAN+rVV10", "program": "dft", "known_error": "On molecular and organic crystals with hydrogen in our tests, none with a Hubbard U, it put 14 formation energies 0.1 eV per atom below their measured enthalpies, and made volumes 5% too small, on average. Its competing phases and elements may have used one too. Put on one zero, their energies agreed within 0.13 meV per atom in nine of ten, but about one magnetic run in fifty ended in another state."}, "notes": ["A learned potential took the relaxation's first steps, and DFT finished it. No distortion of lower symmetry was looked for, except any that an order of spins or orbitals brings, so the crystal may be unstable against one.", "The hull is built from a list of measured and predicted phases of these elements, in the same method. Most of those were relaxed by a learned potential and then loosely by DFT, which in a few left the potential's cell as it was.", "The formation energy leaves out zero-point energy, which matters with so much hydrogen, and in our tests those of compounds rich in N–H bonds lay 0.06 to 0.19 eV per atom below their measured enthalpies.", "A label such as H1 counts that element's sites, in the structure's order.", "Our list of phases has no other structure of this formula, so none was compared.", "The gap in r²SCAN+rVV10 is typically 20 to 30% too narrow, by our tests.", "r²SCAN+rVV10 can choose the wrong magnetic order, or give one to a crystal that really has none."], "caution": "Some of these results are doubtful; see the notes after them.", "structure": {"cell": {"a": 8.024, "b": 6.019, "c": 12.01, "beta": 131.31}, "sites": [["N", "2e", 0, 0.01, 0.25], ["H", "4g", 0.047, 0.0867, 0.7037], ["H", "4g", 0.1324, 0.1077, 0.3328], ["H", "4g", 0.3891, 0.1114, 0.1669], ["Gd", "2f", 0.5, 0.6269, 0.25], ["C", "4g", 0.0332, 0.3878, 0.9868], ["C", "4g", 0.4164, 0.4056, 0.4507], ["O", "2f", 0.5, 1.0152, 0.25], ["O", "4g", 0.1195, 0.2549, 0.6046], ["O", "4g", 0.2356, 0.3558, 0.0584], ["O", "4g", 0.3233, 0.4084, 0.3167], ["O", "4g", 0.3848, 0.2631, 0.5117]], "relaxed_in": "r²SCAN+rVV10", "before_relaxation": {"source": "a calculated one from the Materials Project", "space_group": "P2/c", "cell": {"a": 7.953, "b": 6.151, "c": 12.38, "beta": 129.56}, "sites": [["N", "2e", 0, 0.0165, 0.25], ["H", "4g", 0.0353, 0.0803, 0.6974], ["H", "4g", 0.1333, 0.1146, 0.3215], ["H", "4g", 0.395, 0.0853, 0.1697], ["Gd", "2f", 0.5, 0.6037, 0.25], ["C", "4g", 0.0331, 0.3896, 0.9868], ["C", "4g", 0.4204, 0.4044, 0.4575], ["O", "2f", 0.5, 0.9904, 0.25], ["O", "4g", 0.1174, 0.2772, 0.6173], ["O", "4g", 0.2332, 0.3391, 0.0708], ["O", "4g", 0.3368, 0.3888, 0.3302], ["O", "4g", 0.383, 0.2767, 0.5206]]}}, "values": {"formation_energy_eV_per_atom": -1.404, "energy_above_hull_meV_per_atom": 41, "cohesive_energy_eV_per_atom": 5.19, "band_gap_eV": 3.57, "gap_is_direct": false, "least_direct_gap_eV": 3.58, "density_g_per_cm3": 2.82, "volume_Å3_per_atom": 10.37, "magnetic_order": "ferromagnetic", "kind_of_order_is_decided_in_this_method": false, "net_moment_μB_per_formula_unit": 7.0, "dimensions_of_bonding": 2, "is_polar": false, "nearest_neighbours_Å": {"H–O": 0.98, "N–H": 1.03, "C–O": 1.25, "Gd–O": 2.34}, "neighbours": {"N": "4 H at 1.03 Å", "H1 and H2": "1 N at 1.03 Å, facing 1 O at 1.92 to 1.96 Å (N–H···O 171 to 176°)", "H3": "1 O at 0.98 Å, facing 1 O at 1.81 Å (O–H···O 162°)", "Gd": "9 O (1 at 2.34, 4 at 2.42 and 4 at 2.45 Å)", "C1 and C2": "2 O at 1.25 to 1.26 Å (125 to 126° apart) and 1 C at 1.55 to 1.56 Å", "O1": "2 H at 0.98 Å (107° apart) and 1 Gd at 2.34 Å", "O2, O3, O4 and O5": "1 C at 1.25 to 1.26 Å and 1 Gd at 2.42 to 2.45 Å"}, "lowest_mixture_of_other_formulas": [{"formula": "NH4HCO3", "space_group": "Pccn", "share_of_atoms": 0.476, "formation_energy_eV_per_atom": -0.965, "structure_is_from": "the Materials Project"}, {"formula": "Gd2(CO3)3", "space_group": "I2_13", "share_of_atoms": 0.333, "formation_energy_eV_per_atom": -2.431, "structure_is_by_analogy": true}, {"formula": "CO2", "space_group": "Pa-3", "share_of_atoms": 0.071, "formation_energy_eV_per_atom": -1.384, "structure_is_from": "the Materials Project"}, {"formula": "H2O", "space_group": "R-3", "share_of_atoms": 0.071, "formation_energy_eV_per_atom": -1.067, "structure_is_from": "the Materials Project"}, {"formula": "C", "share_of_atoms": 0.048}], "energy_above_that_mixture_meV_per_atom": 41}, "notes_on_the_results": {"notes": ["Another state ties with parallel spins, which are shown by convention.", "The lowest orders that were compared lie within 1 meV per magnetic atom of each other, so in this method the crystal would order only below about 10 K, if at all, unless other pairs of spins couple more strongly.", "The strongest bonds, judged by their lengths, form layers and separate NH₄ groups, and the shortest contact between those is H–O at 1.81 Å. That joins two of one kind of part, and not parts of different kinds. Between atoms other than H it is O–O at 2.75 Å.", "The formation energy is relative to N₂ molecules, H₂ molecules, ferromagnetic hcp Gd, graphite and O₂ molecules.", "The relaxed crystal is itself among the listed phases, one from the Materials Project, and the Materials Project or the COD lists a sample in its space group.", "The magnetic order is undecided, since the lowest states are too close to rank with confidence.", "The band gap runs from the top of the valence bands at the zone-boundary point k = (0, 0.5, 0) in the majority spin to the bottom of the conduction bands at the zone-boundary point k = (0, 0.5, 0) in the other. The least direct gap within one spin lies at the zone-boundary point k = (0, 0.5, 0). Here k is in the reciprocal axes of the conventional cell."]}, "run_times": {"relaxation_and_ground_state": ["The learned potential PET-OMat, first guess at the structure, which DFT may not use (42 atoms): 19 s on 4 vCPUs (AMD EPYC).", "r²SCAN+rVV10 single point, 14 runs (spin-polarised): from 10 s (42 atoms, 24 k-points, light settings) to 32 s (84 atoms, 12 k-points, light settings) on 16 vCPUs (AMD EPYC), summing to 4.7 min.", "r²SCAN+rVV10 relaxation, 3 runs (42 atoms, spin-polarised): from 25 s to 55 s (both of those: 90 k-points, 2 steps) on 16 vCPUs (AMD EPYC), summing to 1.9 min.", "r²SCAN+rVV10 single point with band energies, 3 runs (42 atoms, 90 k-points, spin-polarised): from 34 s (bands at 21 k-points) to 54 s (bands at 72 k-points) on 16 vCPUs (AMD EPYC), summing to 2.0 min.", "Together these used 2.3 vCPU-hours."]}}